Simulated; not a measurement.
{"formula": "Tl2CeNpO6", "space_group": "Fm-3m", "property": "relaxed structure and formation energy", "method": {"name": "r²SCAN", "program": "dft", "known_error": "On compounds of Pa to Cm in our tests, with or without rVV10, it missed over 50 measured formation enthalpies by 0.07 to 0.08 eV per atom and 147 volumes by 2.2% on average."}, "notes": ["A learned potential took the relaxation's first steps, and DFT finished it. No distortion of lower symmetry was looked for, except any that an order of spins or orbitals brings, so the crystal may be unstable against one.", "The values with spin–orbit coupling rest on a further run, with no atom moved and the spins started along c. All the others leave it out. With Pa to Cm we haven't tested the coupling's effect on the formation energy against measurement, and it can differ much between functionals and between programs.", "The hull is built from a list of measured and predicted phases of these elements, in the same method. Most of those were relaxed by a learned potential and then loosely by DFT, which in a few left the potential's cell as it was.", "In our tests the cohesive energies of Th to Cm missed by up to 1 eV per atom.", "Without spin–orbit coupling, which lowers free atoms of Tl, Pb, Bi and Po, the cohesive energy is too high.", "The formation energy is relative to hcp Tl, fcc Ce, α-Np and O₂ molecules.", "Our list of phases has no other structure of this formula, so none was compared.", "A partly filled 5f shell has several states in r²SCAN, and a calculation can end in one that is up to 0.1 eV per atom above the lowest, with another gap and another ranking of the magnetic orders.", "The moments on neptunium are the spins alone, without the orbital moment, which opposes the spin and is usually as large or larger. The real moments on neptunium, and their order, may be quite different, or they may vanish.", "Neptunium has no stable isotope, so this crystal is radioactive.", "Its gap is called direct or indirect in the zone of the magnetic cell, which is twice as large as the crystal's primitive cell and folds its bands. r²SCAN puts the filled 5f levels of neptunium too high and the empty ones too low, so the real gap may be much wider than r²SCAN's, as it was by 1.5 to 2 eV in our tests of three dioxides.", "With spin–orbit coupling a gap in r²SCAN is usually too narrow, so it needn't be nearer the real one than the gap without.", "r²SCAN can choose the wrong magnetic order, or give one to a crystal that really has none."], "values": {"formation_energy_eV_per_atom": -2.55, "energy_above_hull_meV_per_atom": 56, "cohesive_energy_eV_per_atom": 5.5, "band_gap_eV": 1.49, "gap_is_direct": true, "least_direct_gap_eV": 1.49, "density_g_per_cm3": 9.01, "volume_Å3_per_atom": 16.26, "magnetic_order": "antiferromagnetic", "kind_of_order_is_decided_in_this_method": true, "net_moment_μB_per_formula_unit": 0.0, "formation_energy_with_spin_orbit_eV_per_atom": -2.544, "band_gap_with_spin_orbit_eV": 1.29, "dimensions_of_bonding": 3, "is_polar": false, "nearest_neighbours_Å": {"Np–O": 2.07, "Ce–O": 2.26, "Tl–O": 3.06}, "neighbours": {"Tl": "12 O at 3.06 Å [TlO₁₂ cuboctahedron]", "Ce": "6 O at 2.26 Å [CeO₆ octahedron]", "Np": "6 O at 2.07 Å [NpO₆ octahedron]", "O": "1 Np at 2.07 Å, 1 Ce at 2.26 Å and 4 Tl at 3.06 Å"}, "shortest_distances_of_other_pairs_Å": {"Tl–Ce": 3.75, "Tl–Np": 3.75}, "lowest_mixture_of_other_formulas": [{"formula": "Tl2NpO4", "space_group": "I4/mmm", "share_of_atoms": 0.7, "formation_energy_eV_per_atom": -2.129, "structure_is_by_analogy": true}, {"formula": "CeO2", "space_group": "Fm-3m", "share_of_atoms": 0.3, "formation_energy_eV_per_atom": -3.718, "structure_is_from": "the Materials Project"}], "energy_above_that_mixture_meV_per_atom": 56}, "structure": {"cell": {"a": 8.665}, "sites": [["Tl", "8c", 0.25, 0.25, 0.25], ["Ce", "4a", 0, 0, 0], ["Np", "4b", 0.5, 0.5, 0.5], ["O", "24e", 0.2608, 0, 0]], "relaxed_in": "r²SCAN", "before_relaxation": {"source": "a calculated one from the Alexandria database", "space_group": "Fm-3m", "cell": {"a": 8.735}, "sites": [["Tl", "8c", 0.25, 0.25, 0.25], ["Ce", "4a", 0, 0, 0], ["Np", "4b", 0.5, 0.5, 0.5], ["O", "24e", 0.261, 0, 0]]}}, "notes_on_the_results": {"notes": ["The lowest orders that were compared lie within 1 meV per magnetic atom of each other, so in this method the crystal would order only below about 10 K, if at all, unless other pairs of spins couple more strongly.", "Through its 12 O, Tl shares faces with 6 Tl, 4 Ce and 4 Np, and corners with 12 Tl. Through its 6 O, Ce shares faces with 8 Tl, and corners with 6 Np. Through its 6 O, Np shares faces with 8 Tl, and corners with 6 Ce."]}, "run_times": {"relaxation_and_ground_state": ["The learned potential PET-OMat, first guess at the structure, which DFT may not use (10 atoms): 8 s on 4 vCPUs (Intel Xeon).", "r²SCAN single point, 7 runs: from 10 s (10 atoms, 4×4×4 k-mesh, light settings) to 58 s (20 atoms, 32 k-points, spin-polarised, light settings) on 4 vCPUs (Intel Xeon), summing to 3.9 min.", "r²SCAN single point, 3 runs (20 atoms, spin-polarised): from 28 s to 43 s (both of those: 32 k-points, light settings) on 16 vCPUs (Intel Xeon), summing to 1.8 min.", "r²SCAN relaxation (10 atoms, 4×4×4 k-mesh, spin-polarised, 4 steps): 49 s on 4 vCPUs (Intel Xeon).", "r²SCAN single point with band energies, 2 runs (20 atoms, 108 k-points, spin-polarised): 43 s (bands at 24 k-points) and 49 s (bands at 39 k-points) on 16 vCPUs (Intel Xeon).", "r²SCAN single point with band energies (20 atoms, 25 k-points, bands at 8 k-points, spin-polarised): 61 s on 4 vCPUs (Intel Xeon).", "r²SCAN+SOC single point with band energies, 2 runs (20 atoms, 25 k-points): 2.1 min (bands at 8 k-points) and 9.2 min (with a search for the band edges over many further k-points) on 16 vCPUs (Intel Xeon).", "Together these used 4.3 vCPU-hours."]}}